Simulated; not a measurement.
{"formula": "KSb(NO3)F3", "space_group": "Pbca", "property": "band gap", "method": {"name": "HSE06, without phonons or spin–orbit coupling, but for the values that name the coupling", "program": "dft", "known_error": "In our tests on crystals other than halides to which it gave 4 to 6 eV, HSE06 missed 14 measured band gaps by 0.4 eV on average, nearly always too narrow, and 28 edges of absorption by as much, either way."}, "notes": ["The nitrate ion also absorbs light near 4.1 eV, by an excitation within the ion, which a band gap leaves out (in water at 303 nm: Holliman et al., 2017, Sci. Rep. 7, 11105).", "The change that spin–orbit coupling makes to the gap is from HSE06 made self-consistent with it.", "Coordinates of k are in the reciprocal axes of the conventional cell."], "values": {"band_gap_eV": 4.75, "gap_type": "indirect", "valence_top_at": "Γ", "conduction_bottom_at": "zone-boundary point k = (0.5, 0, 0)", "least_direct_gap_eV": 4.79, "least_direct_gap_at": "Γ", "band_gap_with_spin_orbit_eV": 4.75, "least_direct_gap_with_spin_orbit_eV": 4.79}, "structure": {"cell": {"a": 7.867, "b": 18.039, "c": 7.859}, "sites": [["K", "8c", 0.0758, 0.1848, 0.0761], ["Sb", "8c", 0.0738, 0.1071, 0.5503], ["N", "8c", 0.1295, 0.0045, 0.1426], ["O", "8c", 0.0238, 0.0395, 0.2286], ["O", "8c", 0.1508, 0.5647, 0.6721], ["O", "8c", 0.2123, 0.0346, 0.0277], ["F", "8c", 0.0829, 0.6843, 0.039], ["F", "8c", 0.1229, 0.1795, 0.7286], ["F", "8c", 0.2373, 0.1577, 0.4034]], "relaxed_in": "r²SCAN", "starting_structure": "a measured one from the Crystallography Open Database"}, "ground_state": {"method": "r²SCAN", "program": "dft", "energy_above_hull_meV_per_atom": 115, "band_gap_eV": 3.71, "band_gap_with_spin_orbit_eV": 3.71, "magnetic_order": "none"}, "run_times": {"this_property": ["HSE06 single point with band energies (72 atoms, 9 k-points, bands at 1 k-point): 39 s on 32 vCPUs (AMD EPYC).", "HSE06+SOC single point with band energies (72 atoms, 9 k-points, bands at 1 k-point): 4.7 min on 32 vCPUs (AMD EPYC).", "Together these used 2.8 vCPU-hours."]}}